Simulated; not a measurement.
{"formula": "Ba2GaMoO6", "space_group": "I4/mmm", "property": "phonon spectrum", "method": {"name": "harmonic phonons by finite displacements in r²SCAN+U", "program": "The DFT code for the forces and phonopy 4.13 for the interpolation, with our own scripts for the force constants and sums", "known_error": "In our tests of r²SCAN on magnetic insulators, mostly with a U, the highest optical frequency at Γ, without any longitudinal shift, was typically 1% from the measured one and at worst 35% (17 crystals), and the entropy, which lacks the spins' part, up to 22% too low (4)."}, "notes": ["The force constants are from frozen waves at 5 distinct wavevectors, on a superlattice that is at least 11 Å across.", "Its magnetic state has less symmetry than its space group, as has any distortion that comes with it, which can split modes, and where it makes two kinds of one named point, the softer is listed.", "The LO–TO splitting is from Born charges and ε∞ found by perturbation theory with PBEsol+U, on the crystal as relaxed in PBEsol+U, with a U of 4.38 eV on Mo, so the longitudinal modes and the highest frequency are less sure than the rest.", "The sums over the modes are given whether or not the crystal survives to each temperature, and leave out anharmonicity, thermal expansion and the spins' part.", "An instability between the calculated wavevectors could be missed, as could a weak one to a uniform strain.", "The Debye temperature is that of a Debye spectrum with the same mean frequency, and can lie far from the usual one, which rests on the sound waves.", "The dispersion's lines are in the reciprocal axes of the conventional cell, and run from Γ up to the wave that doubles the primitive cell. A point with * is interpolated, which is least sure for the lowest branches, and can make a real mode imaginary. At ζ = 0 the longitudinal modes have their shift for that direction. The moments make some equivalent directions unlike. Each line is only one of those, and its indices don't say which.", "Wavevectors q are in the reciprocal axes of the conventional cell.", "The remaining notes are on the crystal's structure and ground state.", "The gap in r²SCAN+U may be too narrow, but a U on Mo or W can also open a gap in a crystal that is really a metal.", "r²SCAN+U can choose the wrong magnetic order, or give one to a crystal that really has none.", "A U can give moments to a compound with one d electron that really has none, as it does the metal SrVO₃, and VO₂, whose ions really pair."], "structure": {"cell": {"a": 5.707, "c": 7.96}, "sites": [["Ba", "4d", 0, 0.5, 0.25], ["Ga", "2a", 0, 0, 0], ["Mo", "2b", 0, 0, 0.5], ["O", "4e", 0, 0, 0.2602], ["O", "8h", 0.248, 0.248, 0]], "relaxed_in": "r²SCAN+U (U = 2.7 eV on Mo)", "starting_structure": "a calculated one from the Alexandria database"}, "values": {"has_imaginary_modes": false, "highest_frequency_cm-1": 770, "optical_frequencies_at_gamma_cm-1": [130, 131, 131, 148, 160, 160, 164, 166, 174, 174, 222, 222, 281, 288, 288, 316, 316, 332, 368, 381, 385, 452, 469, 519, 519, 568, 770], "frequencies_at_zone_boundary_cm-1": {"q = (1/2, 0, 1/2)": [94, 96, 104, 106, 109, 117, 173, 183, 186, 202, 220, 228, 232, 233, 253, 264, 302, 309, 326, 336, 347, 360, 406, 420, 427, 451, 549, 556, 725, 743], "q = (1/2, 1/2, 0)": [99, 102, 106, 108, 109, 130, 154, 157, 165, 198, 205, 232, 236, 248, 286, 288, 291, 313, 318, 322, 363, 367, 424, 427, 466, 512, 518, 558, 655, 747], "q = (0, 0, 1)": [101, 106, 106, 106, 106, 135, 144, 144, 156, 190, 224, 244, 244, 304, 304, 304, 304, 319, 320, 320, 388, 388, 408, 425, 465, 491, 492, 594, 699, 729]}, "dispersion_cm-1": {"(ζ, 0, 0)": {"ζ = 0": [0, 0, 0, 130, 131, 131, 148, 160, 163, 164, 166, 174, 174, 222, 281, 287, 288, 293, 316, 332, 368, 381, 385, 438, 452, 469, 519, 568, 643, 770], "ζ = 1/2*": [77, 84, 105, 116, 119, 130, 136, 185, 193, 195, 196, 226, 232, 244, 250, 265, 299, 302, 323, 337, 351, 369, 396, 419, 442, 496, 556, 568, 679, 748], "ζ = 1": [101, 106, 106, 106, 106, 135, 144, 144, 156, 190, 224, 244, 244, 304, 304, 304, 304, 319, 320, 320, 388, 388, 408, 425, 465, 491, 492, 594, 699, 729]}, "(ζ, ζ, 0)": {"ζ = 0": [0, 0, 0, 130, 131, 131, 148, 160, 163, 164, 166, 174, 174, 222, 281, 287, 288, 293, 316, 332, 368, 381, 385, 438, 452, 469, 519, 568, 643, 770], "ζ = 1/4*": [66, 75, 110, 118, 119, 120, 140, 157, 178, 187, 189, 209, 230, 232, 234, 289, 293, 303, 306, 327, 369, 382, 403, 419, 463, 489, 515, 564, 664, 759], "ζ = 1/2": [99, 102, 106, 108, 109, 130, 154, 157, 165, 198, 205, 232, 236, 248, 286, 288, 293, 313, 318, 325, 363, 367, 424, 428, 466, 512, 518, 558, 655, 747]}, "(0, 0, ζ)": {"ζ = 0": [0, 0, 0, 130, 131, 131, 148, 160, 160, 164, 174, 174, 222, 222, 280, 281, 288, 288, 315, 316, 368, 381, 385, 444, 452, 469, 519, 519, 706, 770], "ζ = 1/2*": [79, 79, 117, 118, 119, 119, 158, 158, 176, 178, 220, 221, 240, 253, 253, 298, 298, 300, 319, 320, 391, 392, 398, 400, 455, 500, 501, 505, 717, 764], "ζ = 1": [101, 106, 106, 106, 106, 135, 144, 144, 156, 190, 224, 244, 244, 304, 304, 304, 304, 319, 320, 320, 388, 388, 408, 425, 465, 491, 492, 594, 699, 729]}}, "density_of_states": {"bin_width_cm-1": 40, "percent_of_modes": [0, 2, 14, 6, 10, 10, 8, 11, 7, 4, 8, 4, 3, 4, 1, 0, 1, 2, 3, 1]}, "mean_frequency_cm-1": 302, "mean_frequency_by_element_cm-1": {"Ba": 121, "Ga": 203, "Mo": 258, "O": 386}, "debye_temperature_of_the_mean_frequency_K": 579, "widest_gap_cm-1": 49, "branch_groups": [{"branches": 28, "range_cm-1": [0, 594], "kinetic_energy_percent": {"O": 57, "Ba": 21, "Ga": 11, "Mo": 10}}, {"branches": 2, "range_cm-1": [643, 770], "kinetic_energy_percent": {"O": 96}}], "zero_point_energy_meV_per_atom": 56.2, "vibrational_free_energy_meV_per_atom": {"50 K": 56, "100 K": 54, "200 K": 44, "298 K": 25, "600 K": -72, "1000 K": -256}, "vibrational_entropy_J_per_K_mol_atoms": {"50 K": 1.3, "100 K": 5.6, "200 K": 14.8, "298 K": 22.3, "600 K": 37.9, "1000 K": 50.2}, "isochoric_heat_capacity_J_per_K_mol_atoms": {"50 K": 3.3, "100 K": 9.4, "200 K": 17.1, "298 K": 20.5, "600 K": 23.6, "1000 K": 24.4}, "isochoric_specific_heat_at_298_K_J_per_g_K": 0.381, "mean_on_site_force_constant_N_per_m": {"Ba": 135, "Ga": 196, "Mo": 466, "O": 164}, "rms_displacement_along_one_axis_at_298_K_Å": {"Ba": 0.07, "Ga": 0.065, "Mo": 0.053, "O": 0.079}, "rms_displacement_along_one_axis_at_0_K_Å": {"Ba": 0.033, "Ga": 0.037, "Mo": 0.03, "O": 0.057}, "rms_displacement_by_axis_at_298_K_Å": {"Ba": {"c": 0.072, "perpendicular to c": 0.069}, "Ga": {"c": 0.072, "perpendicular to c": 0.061}, "Mo": {"c": 0.053, "perpendicular to c": 0.053}, "O": {"c": 0.079, "perpendicular to c": 0.079}}}, "ground_state": {"method": "r²SCAN+U", "program": "dft", "energy_above_hull_meV_per_atom": 42, "magnetic_order": "antiferromagnetic"}, "notes_on_the_results": {"notes": ["The optical frequencies at Γ are without the shift of the longitudinal modes, which takes none above the highest.", "The zone's boundary is listed only where a wave doubles the cell. The softest mode there has 76% of its kinetic energy on Ba and 15% on Mo, and moves the atoms mostly perpendicular to c. Ba moves furthest.", "The forces are those of its calculated antiferromagnetic order at 0 K."]}, "run_times": {"this_property": ["r²SCAN+U single point, 46 runs (spin-polarised): from 13 s (20 atoms, 108 k-points) to 1.8 min (40 atoms, 54 k-points) on 16 vCPUs, summing to 40 min.", "PBEsol+U single point, 4 runs (20 atoms, 32 k-points, spin-polarised): from 8 s to 11 s on 4 vCPUs (Intel Xeon), summing to 35 s.", "PBEsol+U single point (20 atoms, 256 k-points, spin-polarised): 20 s on 16 vCPUs (Intel Xeon).", "PBEsol+U search for the lowest filling of the orbitals, 2 runs (20 atoms, 16 k-points, spin-polarised, light settings): 5 to 35 s each on 4 vCPUs (Intel Xeon).", "PBEsol+U relaxation, 2 runs (20 atoms, spin-polarised): 12 s (150 k-points, 2 steps) and 23 s (72 k-points, 9 steps) on 16 vCPUs (Intel Xeon).", "PBEsol+U single point with band energies, 3 runs (20 atoms, 150 k-points, spin-polarised): from 14 s (bands at 109 k-points) to 17 s (bands at 16 k-points) on 16 vCPUs, summing to 45 s.", "PBEsol+U DFPT permittivity and Born charges with their ground state (20 atoms, 96 k-points, further k-points of its own for the field's response, spin-polarised): 72 s on 16 vCPUs (AMD EPYC).", "phonopy, phonon spectrum and thermal properties from given force constants (10 atoms): 4 s on 4 vCPUs (AMD EPYC).", "phonopy, phonon density of states from given force constants (10 atoms): 3 s on 4 vCPUs (AMD EPYC).", "phonopy, phonon dispersion from given force constants (10 atoms): 2 s on 4 vCPUs (AMD EPYC).", "Together these used 12 vCPU-hours."]}}